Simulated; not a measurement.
{"formula": "CuPdPt2O6", "space_group": "Cmmm", "property": "magnetic ground state among collinear orders", "method": {"name": "r²SCAN+U (U = 3 eV on Cu)", "program": "dft", "known_error": "It can choose the wrong order, or give one to a crystal that really has none, and on three antiferromagnets of divalent Cu in our tests, r²SCAN with a U made the strongest coupling 1.3 to 1.9 times the measured one. Its competing phases and elements may have used one too. Put on one zero, their energies agreed within 0.13 meV per atom in nine of ten, but about one magnetic run in fifty ended in another state."}, "notes": ["The moments are spins alone, and a site's is that within a sphere whose radius is about 0.4 of its atom's shortest bond.", "The values with spin–orbit coupling rest on a further run, with no atom moved and the spins started along c. All the others leave it out.", "In our tests on ten oxides and oxychlorides of divalent Cu, the gap in r²SCAN with a U missed measured ones by 0.4 eV on average, and was from 1.0 too narrow to 0.4 too wide.", "Where Cu is beyond divalent, the gap and the moments can be false: r²SCAN with a U gave both to LaCuO₃, whose films are paramagnetic metals (Wang et al., arXiv:2504.07369, 2025)."], "caution": "Some of these results are doubtful; see the notes after them.", "values": {"magnetic_order": "antiferromagnetic", "kind_of_order_is_decided_in_this_method": true, "net_moment_μB_per_formula_unit": 0.0, "site_moments_μB": {"Cu": [0.69, -0.69]}, "with_spin_orbit": {"sizes_of_spin_moments_μB": {"Cu": 0.69}}, "without_it_on_the_same_k_points": {"sizes_of_spin_moments_μB": {"Cu": 0.69}}, "list_of_orders": [{"order": "the ground state's order (spins opposed in all of the Cu–Cu pairs at 3.13 Å and all at 6.12 Å)", "energy_meV_per_magnetic_atom": -10.6}, {"order": "spins opposed in half of the Cu–Cu pairs at 3.13 Å and all at 6.12 Å", "energy_meV_per_magnetic_atom": -5.5}, {"order": "spins opposed in all of the Cu–Cu pairs at 3.13 Å and none at 6.12 Å", "energy_meV_per_magnetic_atom": -4.2}, {"order": "spins opposed in half of the Cu–Cu pairs at 3.13 Å and none at 6.12 Å", "energy_meV_per_magnetic_atom": -3.1}, {"order": "parallel spins", "energy_meV_per_magnetic_atom": 0}]}, "structure": {"cell": {"a": 7.115, "b": 9.944, "c": 3.138}, "sites": [["Cu", "2a", 0, 0, 0], ["Pd", "2b", 0.5, 0, 0], ["Pt", "4f", 0.25, 0.25, 0.5], ["O", "4j", 0, 0.1455, 0.5], ["O", "8p", 0.2075, 0.3709, 0]], "relaxed_in": "r²SCAN+U (U = 3 eV on Cu)", "starting_structure": "a calculated one from the Open Quantum Materials Database"}, "ground_state": {"method": "r²SCAN+U", "program": "dft", "energy_above_hull_meV_per_atom": 0}, "notes_on_the_results": {"notes": ["By their coarse meshes of k-points, the list's energies can be several meV off.", "Spins are opposed in all of the Cu–Cu pairs at 3.14 Å.", "This is the lowest state found from 13 collinear starts. The list's distances and energies, per Cu, are from rougher runs with fewer k-points, on the structure relaxed from parallel spins. With the two compared states relaxed and with the full k-points, this state lies 11.2 meV per Cu below parallel spins. The list leaves out further states, from +0.3 up.", "The electrons with a U may settle in several states, and this is the lowest that a search found in this cell."]}}